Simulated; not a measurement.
{"formula": "MgHf4S8", "space_group": "C2/m", "property": "optical response and colour of a metal", "method": {"name": "r²SCAN", "program": "dft", "known_error": "In our tests on 21 metals, its reflectance near 633 nm missed the measured one by 4 percentage points in the median, but by 19 to 28 in copper, TiN and AuAl₂, and in an earlier test by 38 in VN."}, "notes": ["The spectrum is that of independent particles, without local fields or spin–orbit coupling. The free electrons' damping isn't calculated, but taken as 0.1 eV. The transitions between bands are smeared by 0.1 eV, and their lifetimes, which would smooth peaks and dips, are left out.", "A reflectance is a flat surface's at normal incidence, and the colour is that of its mirror reflection in daylight. They and ε are means over polarisations. The film is free-standing and has that mean ε, and the sunlight is AM1.5G. The sphere is far smaller than the wavelength, and a value for a range is a mean over photon energy.", "The lowest plasmon is taken as the first energy at which ε₁ rises through zero with an ε₂ under 2, or under 5 if that zero is sharp. The strongest peak of energy loss can lie far higher."], "caution": "The crystal's structure or ground state is in some doubt; see the notes after the results.", "values": {"unscreened_plasma_energy_of_free_electrons_eV": 3.25, "least_unscreened_plasma_energy_over_polarisations_eV": 0.75, "polarisation_of_plasmon_and_onset": "in the direction in which the crystal conducts best", "lowest_plasmon_eV": 1.52, "interband_onset_eV": null, "width_of_clear_window_above_plasmon_eV": 1.09, "reflectance_percent": {"450 nm": 34, "550 nm": 20, "633 nm": 15, "650 nm": 14}, "permittivity_at_633_nm": {"ε1": 5.3, "ε2": 0.29}, "interband_ε2": {"0.5 eV": 2.1, "0.75 eV": 0.62, "1 eV": 0.48, "1.25 eV": 0.24, "1.5 eV": 0.09, "2 eV": 0.16, "3 eV": 10, "5 eV": 3.4}, "colour_CIELAB": {"L*": 52, "a*": 1, "b*": -20, "C*": 20}, "sunlight_absorbed_by_an_opaque_piece_percent": 65, "daylight_through_a_10_nm_film_percent": 86, "width_of_hyperbolic_range_eV": 1.1, "absorption_of_a_small_sphere_in_water_um2_per_um3": {"400 to 700 nm": 3.6, "700 to 1350 nm": 16}, "mean_interband_ε2_from_800_to_2500_nm": 0.52}, "structure": {"cell": {"a": 12.427, "b": 7.2, "c": 8.743, "beta": 134.63}, "sites": [["Mg", "2a", 0, 0, 0], ["Hf", "4h", 0, 0.2575, 0.5], ["Hf", "4i", 0.2637, 0, 0.5224], ["S", "4i", 0.0275, 0, 0.7297], ["S", "4i", 0.4587, 0, 0.2536], ["S", "8j", 0.2124, 0.2427, 0.2567]], "relaxed_in": "r²SCAN", "starting_structure": "a calculated one from the Alexandria database"}, "ground_state": {"method": "r²SCAN", "program": "dft", "energy_above_hull_meV_per_atom": 11, "magnetic_order": "none"}, "notes_on_the_results": {"notes": ["The free electrons' plasma energy is 3.25 eV (4.0 along a, 3.9 along b and 0.7 perpendicular to the ab plane). The plasmon is given for light polarised in the direction in which the crystal conducts best. With the transitions between bands, the lowest plasmon lies at 1.52 eV, where that polarisation's ε₁ rises through zero and ε₂, with the free electrons' part, is 0.53.", "Up to 8 eV, the mean ε₂ of the transitions between bands has local peaks of 10 at 3.0 eV and 9.2 at 6.4 eV. For light polarised in the direction in which the crystal conducts best, the ε₂ of the transitions between bands is already over 1 at 0.3 eV, the lowest energy that is looked at, so no onset is given. But it falls under 1 higher up. Counting only energies below 5 eV, it stays there longest from 0.62 eV, and that stretch ends at 2.61 eV. It stays under 1 from the plasmon up to 2.61 eV, which is a clear window of 1.09 eV.", "At 633 nm, by axis, ε is 4.1 + 0.37i along a, 4.3 + 0.34i along b and 7.5 + 0.16i perpendicular to the ab plane. Depending on the polarisation, the reflectance runs from 11 to 22%, a contrast of 10 points by the unrounded values.", "Between 0.5 and 5 eV, a small sphere of it in water absorbs with its most prominent peak at 1.28 eV, where its cross-section for each volume is 87 μm² per μm³ and ε is −3.5 + 0.96i for the polarisation that absorbs most. The sphere's plasmon needs ε₁ near −3.5 and a small ε₂.", "From 0.37 eV to 1.47 eV the crystal is hyperbolic: ε₁ is negative for one polarisation and positive for another, and in both larger in size than ε₂. The loss matters least at 0.81 eV, where ε is −20 + 3.5i along a and 5.7 + 0.33i perpendicular to the ab plane. Its lower end is set by the positive ε₁, and just beyond it ε is 1.9 + 2.1i perpendicular to the ab plane. Its upper end is set by the negative ε₁, and just beyond it ε is −0.45 + 0.56i along a.", "The remaining notes are on the crystal's structure and ground state.", "Learned potentials relaxed some other structures of this formula and put them higher, and DFT didn't calculate them, so one may still be lower."]}, "run_times": {"this_property": ["r²SCAN single point with independent-particle optics (13 atoms, 6×6×6 k-mesh, 182 bands, k·p interpolation between the k-points): 56 s on 16 vCPUs (AMD EPYC)."]}}